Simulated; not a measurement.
{"formula": "Li8PbO6", "space_group": "R-3", "property": "dielectric response", "method": {"name": "r²SCAN perturbation theory, at 0 K", "program": "dft", "known_error": "In our tests of r²SCAN on salts of Pb or Bi, without spin–orbit coupling, the static permittivity was typically 17% from the measured one and up to 68% (12 crystals), and no electronic permittivity under 10 was compared with a measurement."}, "notes": ["The indices and the reflectance, at normal incidence, hold well below the gap and above the vibrations, and the polarisability is by Clausius and Mossotti's relation. A single permittivity is a mean over directions, and the single index and the reflectance follow from the mean electronic permittivity. The principal indices are listed lowest first, and the birefringence is their spread.", "Tensors have x along a and y in the plane of a and b, and a Born tensor is that of the atom at its site's listed position, with a row for each direction of the field. An element's sites are numbered in the structure's order.", "The listed frequencies are harmonic, at Γ and transverse, with each degenerate set given once. Stability away from Γ wasn't calculated.", "The remaining notes are on the crystal's structure and ground state.", "The gap in r²SCAN is typically 20 to 30% too narrow, by our tests."], "structure": {"cell": {"a": 5.521, "c": 15.626}, "sites": [["Li", "6c", 0, 0, 0.3491], ["Li", "18f", 0.0199, 0.3712, 0.8787], ["Pb", "3a", 0, 0, 0], ["O", "18f", 0.0083, 0.3559, 0.7507]], "relaxed_in": "r²SCAN", "starting_structure": "a measured one from the Crystallography Open Database"}, "values": {"static_permittivity": 12.0, "electronic_permittivity": 3.4, "ionic_permittivity": 8.63, "refractive_index": 1.84, "principal_refractive_indices": [1.829, 1.829, 1.872], "birefringence": 0.043, "reflectance_below_the_gap": 0.088, "electronic_polarisability_Å3_per_formula_unit": 14.6, "static_permittivity_tensor": [[11.9, 0, 0], [0, 11.9, 0], [0, 0, 12.2]], "electronic_permittivity_tensor": [[3.34, 0, 0], [0, 3.34, 0], [0, 0, 3.5]], "born_charges_e": [{"site": "Li1", "mean": 1.05, "tensor": [[1.17, -0.03, 0], [0.03, 1.17, 0], [0, 0, 0.8]]}, {"site": "Li2", "mean": 0.99, "tensor": [[0.85, -0.17, -0.04], [-0.19, 1.01, -0.14], [-0.02, 0.01, 1.11]]}, {"site": "Pb", "mean": 3.65, "tensor": [[3.67, 0.01, 0], [-0.01, 3.67, 0], [0, 0, 3.62]]}, {"site": "O", "mean": -1.95, "tensor": [[-1.78, -0.19, 0.21], [-0.17, -2.08, 0.29], [0.16, 0.29, -1.98]]}], "infrared_active_frequencies_cm-1": [187, 208, 251, 277, 283, 342, 389, 413, 449, 514, 526, 533, 592, 602], "permittivity_that_each_adds": [1.99, 0.08, 1.68, 1.98, 0.35, 0.09, 0.37, 0.34, 0.14, 0.36, 0.04, 0.9, 0.29, 0.01], "other_optical_frequencies_cm-1": [172, 187, 291, 345, 373, 390, 400, 429, 454, 518, 523, 574, 619, 619], "highest_polar_longitudinal_frequency_cm-1": 730}, "ground_state": {"method": "r²SCAN", "program": "dft", "energy_above_hull_meV_per_atom": 0, "magnetic_order": "none"}, "notes_on_the_results": {"notes": ["Of the 8.63 that the ions add to the mean permittivity, 1.99 comes from the vibration at 187 cm⁻¹ (kinetic energy 51% O, 30% Pb and 18% Li), 1.98 from that at 277 cm⁻¹ (67% O and 23% Li) and 1.68 from that at 251 cm⁻¹ (70% Li and 25% O). The polar vibrations' mean frequency, weighted by what each adds and taken over inverse squares, is 260 cm⁻¹.", "The lowest optical vibration's kinetic energy is 71% Li and 29% O, and the highest one's 95% Li.", "The structure's symmetry forbids piezoelectricity."]}, "run_times": {"this_property": ["r²SCAN DFPT Γ-point phonons, permittivity and Born charges with their ground state (15 atoms, 4×4×4 k-mesh, further k-points of its own for the field's response): 15 s on 16 vCPUs (AMD EPYC)."]}}